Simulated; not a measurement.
{"formula": "Fe13Ga3", "space_group": "Amm2", "property": "magnetic moments under pressure", "method": {"name": "r²SCAN, from cells of slightly less and more volume with the shape and atoms relaxed, at 0 K", "program": "dft", "known_error": "In our tests of r²SCAN on three strongly magnetic metals, the net moment's fall with pressure was within 12% of the measured one in two of them, but three times too small in YFe₂, and in 29 crystals whose d ln m/d ln V was 1 or more, another meta-GGA found no magnetic order in half, and typically differed by a factor of two in the rest."}, "notes": ["The remaining notes are on the crystal's structure and ground state.", "r²SCAN puts the magnetic metals Cr, Fe and Co too low in energy beside many of their compounds, so one that has been made can seem unstable, most of all where that element is among its competing phases.", "r²SCAN can give a metal moments that are too large, or that the real one lacks, and can choose the wrong order."], "structure": {"cell": {"a": 8.188, "b": 5.702, "c": 8.298}, "sites": [["Fe", "2a", 0, 0, 0], ["Fe", "2a", 0, 0, 0.4878], ["Fe", "2b", 0.5, 0, 0.0238], ["Fe", "4c", 0.253, 0, 0.7493], ["Fe", "4d", 0, 0.2341, 0.7438], ["Fe", "4e", 0.5, 0.2523, 0.2801], ["Fe", "8f", 0.2474, 0.2495, 0.9964], ["Ga", "2b", 0.5, 0, 0.5345], ["Ga", "4c", 0.2446, 0, 0.2435]], "relaxed_in": "r²SCAN", "starting_structure": "a calculated one from the Alexandria database"}, "values": {"log_moment_slope_with_log_volume": 0.68, "hydrostatic_bulk_modulus_GPa": 155}, "ground_state": {"method": "r²SCAN", "program": "dft", "energy_above_hull_meV_per_atom": 15, "magnetic_order": "ferromagnetic"}, "notes_on_the_results": {"notes": ["With 2% less and more volume (steps of 0.02 in ln V), and the shape and atoms relaxed, in the same magnetic order, the pressure changes by +3.24 and −2.95 GPa, which is a bulk modulus of 155 GPa. Each 1% of volume changes a by 0.36%, b by 0.29% and c by 0.34%.", "The integral of the spin density's size, which is 2.37 μB per atom, changes by −1.37% when squeezed and by +1.35% when stretched, so d ln m/d ln V is 0.68. The net moment changes by −0.445 and +0.436 μB per formula unit."]}, "run_times": {"this_property": ["r²SCAN relaxation in a fixed cell, 6 runs (16 atoms, 500 k-points, spin-polarised): from 69 s (1 step) to 2.1 min (4 steps) on 16 vCPUs (AMD EPYC), summing to 9.9 min."]}}